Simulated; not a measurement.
{"title": "A matched pair for the selective deposition of Mo: MoCl₅, with hexyne as the inhibitor, on Mo(110) and on SiO₂", "precursor": "MoCl₅ [molybdenum pentachloride]", "inhibitor": "hexyne [3-hexyne]", "co-reactant": "H₂ [hydrogen]", "series": ["Selective deposition: MoCl₅ [molybdenum pentachloride], after hexyne [3-hexyne], on two surfaces. The first is each member in turn, and the second is amorphous SiO₂ with 4.1 OH per nm²", "Selective deposition: each precursor, after hexyne [3-hexyne], on two surfaces. The first is bare Mo(110), and the second is amorphous SiO₂ with 4.1 OH per nm²", "Selective deposition: MoCl₅ [molybdenum pentachloride], after each inhibitor, on two surfaces. The first is bare Mo(110), and the second is amorphous SiO₂ with 4.1 OH per nm²", "Selective deposition: MoCl₅ [molybdenum pentachloride], after hexyne [3-hexyne], on two surfaces. The first is bare Mo(110), and the second is each member in turn"], "method": "Plane-wave PAW DFT, on periodic slabs. Learned potentials quenched any glass and proposed the poses and paths, and r²SCAN+rVV10 refined the lowest, so it gives the structures, bond lengths and charges. The other functionals' energies are single points on those structures, with hybrids only where the slab has a gap. A lower pose or path may exist, and only a few sorts of first reaction were searched. On a layer those were up to three sorts at what is left of the surface, and one attack on the inhibitor.", "known_errors": "Such calculations failed our test of whether they predict a measured selectivity. A kinetic rule, which we fixed beforehand, turned their energies into a call of growth on one surface, on the other, or with no selectivity. It was right for 22 of 50 published cases (44%), where always saying “no selectivity” is right for 25. Of the 25 selective cases it got 6 and had 3 backwards, and it called 9 of the other 25 selective. Where all the functionals agreed it was right for 19 of 38. On 24 further cases it got 11, as does that same guess. This tests the slabs, the energies and that rule together, and says nothing of any one energy's accuracy. The simpler comparisons of rates that are given here weren't tested themselves, and neither they nor the methods' agreement should be read as a forecast of whether or where a film grows. Each surface is one small, ideal patch, which is taken to stay as it is. A rate is that of the most reactive site that was found, however scarce, so a face with few such sites can seem as reactive as one with many. Steps, grain boundaries, dirt, later reactions, the precursor's decomposition in the gas and the growth of nuclei are left out, so a ratio of first steps' rates isn't a film's selectivity. This method's transition states missed our check against measurements: r²SCAN+rVV10 put 18 of 19, mostly of small molecules on silicon and metals, lower against the gas than experiments do, and was off by 0.38 eV on average (76% of their mean size, or 3.7 decades in a rate at 250 °C), and rev-vdW-DF2 by 0.30 eV (59%). A second check judged r²SCAN+rVV10's mean errors by pass marks that we fixed beforehand. Its measurements are mostly of small molecules, and its desorptions mostly of weakly bound ones, near 200 K. The 55 free-energy barriers to desorption from metals were 22% off, mostly too high, which passes, but is no better than guessing one value for all (rev-vdW-DF2 was 30% off, mostly too low, and misses). Without Au and Ag r²SCAN+rVV10's error is 32%, which would miss. The 31 on bare oxides and graphite were 18% off, which passes (rev-vdW-DF2 was 29% off, and misses). The 20 prefactors of desorption were 1.5 decades off, mostly too high, which only just passes, but is no better than guessing one value for all. The 16 free-energy barriers to a first reaction on metals were 26% off, mostly too low, which misses (rev-vdW-DF2 was 26% off, mostly too low, and misses). The 14 free-energy barriers to a layer's decomposition on metals were 51% off, mostly too high, which misses, and is no better than guessing one value for all (rev-vdW-DF2 was 50% off, and misses). The worst was four times too high, in a perfect layer that left its fragments no free site, and 3 more layers gave no value. The 10 chances that a precursor reacts at a collision were 4.2 decades off, too high in 8, which misses, and is no better than guessing one value for all (rev-vdW-DF2 was 4.0 decades off, too high in 8, and misses). About half of those references are our estimates from the dose that saturates a face, whereas the calculation is for its best site. The 12 chances that H₂ or CH₄ reacts at a collision with a metal were 1.6 decades off, too high in 12, which passes (rev-vdW-DF2 was 1.0 decades off, too high in 10, and passes). The 43 full layers' densities were 27% off, which misses. On metals the outcome was right for 42 of 43 molecules that react on heating, and 18 of 27 that leave whole, which misses. Another 5 of its slowest cases hadn't ended. No rate was checked for a precursor of Mo, Ru or Hf, on a native oxide, or for any precursor on a layer. The SiO₂ slab isn't in its lowest form. The values here count from the slab as it was prepared, unless they say otherwise.", "definitions": "Energies are electronic ones, in eV, with no zero-point term. A binding energy, a top and a reaction energy count from the surface and the molecule apart, and are negative where they lie lower. A reaction's top is its highest saddle, or what stands in for one, and its products may lie higher still. Its barrier is that top above the whole molecule's bound state, as it's given. No barrier was searched between that state and the gas or a path's start, so the desorption barrier is taken as the binding's size. A reaction's values are those of the site where its path was followed, and its product may lie lower at another. A table of the fastest reaction's rates takes each method's own fastest at each temperature. But on a layer each reaction's way in from the gas was followed too, and gives the top where it's the harder step. A layer's loss counts from the intact layer, with any co-reactant apart. It's that of one of the better-held molecules, so a weaker one may go sooner, and the last ones later. A method that has no value for it is given r²SCAN+rVV10's in the fates. Those and the uptakes are a freshly dosed layer's, before any co-reactant. A star marks what is bound to the surface, and ·H a molecule or ligand that has taken up a hydrogen.", "rates": {"about": "Rates are by transition-state theory, from each named method's energies on r²SCAN+rVV10's structures, with a value for each temperature. The spread is the range of the methods' logarithms. rev-vdW-DF2 and optB88-vdW are close kin, so their agreement shows little. Gases are ideal, with their translation, rigid rotation, symmetry number and spin. Calculated vibrations are r²SCAN+rVV10's harmonic ones, of the whole molecule and of the surface's light atoms that it engages. A small imaginary one counts as real, and any under 50 cm⁻¹ is raised to that. Vibrations from the clean face are r²SCAN+rVV10's harmonic ones for the same sort of state without the inhibitor, so they leave out any entropy that crowding takes. Estimated vibrations come from a rule of ours, which turns a gas's rigid motions into soft vibrations and is fitted to calculated ones, so their prefactors are only typical ones. On 919 calculated states, most of them outside that fit, it misses the free energy's thermal part by 12% on average (about 13-fold in a rate at 280 °C), and by far more with bulky ligands, so it's shifted to match a like calculated state where there is one. Every site is taken to cover 0.2 nm², to match the calculated one, to ignore its neighbours and to trap each molecule that strikes it while it's empty. Desorption follows from that by detailed balance. “At once” marks a constant over kT/h, about 10¹³ s⁻¹, where this theory fails and no spread is given. A reaction's rate is how fast an unreacted site is converted for good, if that were its only reaction. A product can fall back until its by-product leaves, or until a further step uses it up, which is assumed to take a second. Only the time that a site spends unreacted is counted, so a rate can exceed that step's. A reaction with no barrier, whose product lies below the bound molecule, is taken straight from the gas, with no wait as that molecule, so its rate is an upper limit. A layer's group that leaves as a molecule counts as lost only once it's in the gas. An H atom that splits off an arriving molecule on a metal is assumed not to return. The rate includes the wait for a molecule, so it can't exceed the collisions, and methods that all reach that limit may still differ on the barrier. Tunnelling, other conformers and a weakly bound molecule's free gliding are left out, so the spread isn't the whole error. These are single steps on an ideal face, and not rates of growth.", "celsius": [250, 400, 550], "pressures_Pa": {"precursor": 10, "inhibitor": 100, "co-reactant": 100}}, "surfaces": {"Mo(110)": {"is": "bare Mo(110)", "work_function_eV": {"r²SCAN+rVV10": 4.74}}, "SiO₂": {"is": "amorphous SiO₂ with 4.1 OH per nm²", "note": "This is one patch of 1.5 nm² of one glass, whose sites differ from each other and from other patches'. It has strained small rings, and hollows about 5 Å deep.", "slab's_band_edges_from_the_vacuum_eV": {"r²SCAN+rVV10": {"highest_filled": -8.15, "lowest_empty": -1.93}, "HSE06-D3(BJ)": {"highest_filled": -9.09, "lowest_empty": -1.75}}}}, "precursor_on_the_clean_surfaces": {"Mo(110)": {"cell": "1.12 nm², 64 atoms before the gas, 3×3 k-points and 510 eV", "doubts": ["Some of these results are doubtful; see the notes after them."], "whole_molecule": {"shortest_distances_Å": {"its Mo to the face's Mo": 2.58, "its Cl to the face's Mo": 2.41}, "its_most_stretched_bond": "Mo–Cl, by 16%", "bader_charge_of_the_bound_molecule_e": -1.8, "binding_energy_eV": {"r²SCAN+rVV10": -6.78, "rev-vdW-DF2": -6.31, "optB88-vdW": -6.23, "spread": "0.55 eV (8%)"}, "vibrations": "calculated", "desorption": {"log10_prefactor_per_second_at_400_C": 17.4, "log10_rate_constant_per_second": {"r²SCAN+rVV10": [-46.6, -32.3, -23.3], "rev-vdW-DF2": [-42.0, -28.8, -20.4], "optB88-vdW": [-41.3, -28.2, -19.9], "spread": [5.3, 4.1, 3.4]}}}, "fastest_reaction_by_r²SCAN+rVV10_at_400_C": {"equation": "MoCl₅ → MoCl₄* + Cl*", "doubts": ["Some of these results are doubtful; see the notes after them."], "sort": "scission of its Mo–Cl bond", "bader_charge_of_the_gas's_atoms_at_its_end_e": -2.19, "reaction_energy_eV": {"r²SCAN+rVV10": -7.56, "rev-vdW-DF2": -6.98, "optB88-vdW": -6.85, "spread": "0.71 eV (9%)"}, "vibrations": "calculated", "notes_on_the_results": {"doubts": ["No barrier was found on the path to its product, so its rate is an upper limit."]}}, "notes_on_the_results": {"doubts": ["The search for poses also met a reacted state (MoCl₅ → MoCl₃* + Cl* + Cl*) at about -7.7 eV in r²SCAN+rVV10, below the bound molecule and every product on the surface that is given. No path to it is given, so the molecule may be held more firmly than these values and rates suggest."]}}, "SiO₂": {"cell": "1.45 nm², 101 atoms before the gas, 1×1 k-points and 540 eV", "whole_molecule": {"shortest_distances_Å": {"its Mo to the face's O": 2.28, "its Cl to the face's H": 2.11}, "bader_charge_of_the_bound_molecule_e": -0.04, "binding_energy_eV": {"r²SCAN+rVV10": -1.08, "rev-vdW-DF2": -0.9, "optB88-vdW": -1.18, "HSE06-D3(BJ)": -1.15, "spread": "0.28 eV (26%)"}, "vibrations": "calculated", "desorption": {"log10_prefactor_per_second_at_400_C": 17.6, "log10_rate_constant_per_second": {"r²SCAN+rVV10": [8.3, 10.4, 11.7], "rev-vdW-DF2": [10.0, 11.7, 12.8], "optB88-vdW": [7.4, 9.7, 11.1], "HSE06-D3(BJ)": [7.6, 9.9, 11.3], "spread": [2.6, 2.0, 1.7]}}}, "fastest_reaction_by_r²SCAN+rVV10_at_400_C": {"equation": "O–H* + MoCl₅ → O–MoCl₄* + HCl", "doubts": ["Some of these results are doubtful; see the notes after them."], "sort": "exchange of its Cl with the face's O–H", "lengths_at_its_top_Å": {"O–H, parting": 1.83, "H–Cl, forming": 1.31, "Mo–O, forming": 1.96}, "reaction_energy_with_the_by_product_in_the_gas_eV": {"r²SCAN+rVV10": -0.2, "rev-vdW-DF2": -0.15, "optB88-vdW": -0.4, "HSE06-D3(BJ)": -0.35, "spread": "0.25 eV (125%)"}, "the_same_with_the_product_settled_to_a_lower_form_which_the_rates_do_not_use_eV": {"r²SCAN+rVV10": -0.67, "rev-vdW-DF2": -0.5, "optB88-vdW": -0.65, "HSE06-D3(BJ)": -0.72, "spread": "0.22 eV (33%)"}, "desorption_barrier_of_the_by_product_eV": {"r²SCAN+rVV10": 0.34, "rev-vdW-DF2": 0.31, "optB88-vdW": 0.4, "HSE06-D3(BJ)": 0.37, "spread": "0.09 eV (26%)"}, "vibrations": "calculated", "log10_prefactor_per_second_at_400_C": 13.3, "notes_on_the_results": {"doubts": ["Another proposed path, which might be lower, came to nothing in DFT."]}}, "other_reactions": [{"equation": "MoCl₅ → MoCl₄* + Cl*", "no_result": "DFT followed it, but its top, its product or its rate was unsound, so its values are left out. As calculated it wasn't clearly faster than those that are given, though it might be."}]}}, "inhibitor_on_the_clean_surfaces": {"Mo(110)": {"cell": "1.12 nm², 64 atoms before the gas, 3×3 k-points and 510 eV", "whole_molecule": {"shortest_distances_Å": {"its C to the face's Mo": 2.14}, "its_most_stretched_bond": "C–C, by 17%", "bader_charge_of_the_bound_molecule_e": -1.14, "binding_energy_eV": {"r²SCAN+rVV10": -4.51, "rev-vdW-DF2": -4.14, "optB88-vdW": -4.0, "spread": "0.51 eV (11%)"}, "vibrations": "calculated", "desorption": {"log10_prefactor_per_second_at_400_C": 18.6, "log10_rate_constant_per_second": {"r²SCAN+rVV10": [-24.5, -14.9, -8.8], "rev-vdW-DF2": [-20.9, -12.1, -6.5], "optB88-vdW": [-19.6, -11.0, -5.7], "spread": [4.9, 3.9, 3.1]}}}, "fastest_reaction_by_r²SCAN+rVV10_at_400_C": {"equation": "hexyne → C₆H₉* + H*, by C–H scission", "doubts": ["Some of these results are doubtful; see the notes after them."], "sort": "scission of one of its C–H bonds", "lengths_at_its_top_Å": {"C–H, parting": 1.64}, "bader_charge_of_the_gas's_atoms_at_its_end_e": -1.77, "reaction_energy_eV": {"r²SCAN+rVV10": -4.54, "rev-vdW-DF2": -4.16, "optB88-vdW": -4.0, "spread": "0.54 eV (12%)"}, "vibrations": "calculated", "log10_prefactor_per_second_at_400_C": 13.3, "notes_on_the_results": {"doubts": ["By r²SCAN+rVV10 at 400 °C its H could return within a second, so its rate holds only if that H is carried off.", "Its reaction energy is that of a lower form of the product, to which no way was calculated."]}}}}, "inhibitor_layers": {"Mo(110)": {"form": "a layer of C₆H₉ from hexyne, held by C–Mo bonds (hexyne → C₆H₉* + ½ H₂)", "molecules_in_the_cell": 5, "molecules_per_nm2": 3.3, "height_Å": 4.7, "bonds_to_the_face": {"C–Mo": {"for_each_molecule": 7.2, "mean_Å": 2.26}}, "share_of_the_face_hidden_from_above": 0.96, "widest_opening_from_above_Å": 0.9, "widest_opening_with_one_missing_Å": 2.6, "energy_of_adding_the_first_eV": {"r²SCAN+rVV10": -3.76, "rev-vdW-DF2": -3.53, "optB88-vdW": -3.39, "spread": "0.37 eV (10%)"}, "loss_by_H₂": {"equation": "C₆H₉* + H₂ → hexyne + H*", "doubts": ["Some of these results are doubtful; see the notes after them."], "note": "In r²SCAN+rVV10 its top is crossed far faster than this, and the rate is set by the escape of what leaves.", "reaction_energy_with_the_by_product_adsorbed_eV": {"r²SCAN+rVV10": -1.22, "rev-vdW-DF2": -1.0, "optB88-vdW": -1.0, "spread": "0.22 eV (18%)"}, "reaction_energy_with_the_by_product_in_the_gas_eV": {"r²SCAN+rVV10": 1.8, "rev-vdW-DF2": 1.67, "optB88-vdW": 1.59, "spread": "0.21 eV (12%)"}, "vibrations": "calculated", "log10_rate_per_molecule_per_second": {"r²SCAN+rVV10": [-10.0, -4.3, -1.7], "rev-vdW-DF2": [-7.2, -3.3, -0.9], "optB88-vdW": [-6.4, -2.7, -0.4], "spread": [3.6, 1.6, 1.3]}, "notes_on_the_results": {"doubts": ["One of its bonds parts where no saddle was located, so its saddle is that of another stage.", "Its saddle is very loose, or another motion's.", "The layer is crowded, in that its weakest molecule gains 1.1 eV less than a lone one in r²SCAN+rVV10. Any one molecule's loss can relieve that, so a fast loss may only thin the layer."]}}}, "SiO₂": {"form": "a layer of C₆H₁₁ from hexyne, held by C–O bonds, in place of some of the face's H (hexyne + H* → C₆H₁₁*)", "doubts": ["Some of these results are doubtful; see the notes after them."], "molecules_in_the_cell": 5, "molecules_per_nm2": 3.4, "height_Å": 4.4, "bonds_to_the_face": {"C–O": {"for_each_molecule": 1.0, "mean_Å": 1.39}}, "share_of_the_face_hidden_from_above": 0.94, "widest_opening_from_above_Å": 1.2, "widest_opening_with_one_missing_Å": 4.1, "face's_protons_left_in_the_cell": {"O–H": 1}, "energy_of_adding_the_first_eV": {"r²SCAN+rVV10": -1.68, "rev-vdW-DF2": -1.61, "optB88-vdW": -1.79, "HSE06-D3(BJ)": -1.78, "ωB97M-V": -1.64, "spread": "0.18 eV (11%)"}, "notes_on_the_results": {"doubts": ["By r²SCAN+rVV10 this form wouldn't be taken up in 100 s at 100 Pa and then stay for a second, between 100 and 300 °C, so the layer may not form.", "The layer with a hole lies 0.3 eV above the best packing of as many molecules, and one of its face's atoms is 1.6 Å from its place on the clean face. So the hole may be more reactive than a site that was never filled."]}}}, "precursor_on_a_full_layer": {"Mo(110)": {"cell": "1.54 nm², with 163 atoms in the slab and its layer, 2×2 k-points and a cutoff of 510 eV", "doubts": ["Some of these results are doubtful; see the notes after them."], "not_searched": ["No attack on the inhibitor was searched, since none of the usual sorts suits it and this precursor."], "whole_molecule": {"shortest_distances_Å": {"its Cl to an inhibitor's H": 2.65}, "height_of_its_Mo_above_the_undisturbed_layer's_highest_heavy_atom_Å": 2.5, "bader_charge_of_the_bound_molecule_e": -0.77, "binding_energy_eV": {"r²SCAN+rVV10": -1.66, "rev-vdW-DF2": -1.29, "optB88-vdW": -1.53, "spread": "0.37 eV (22%)"}, "vibrations": "estimated", "desorption": {"log10_prefactor_per_second_at_400_C": 16.8, "log10_rate_constant_per_second": {"r²SCAN+rVV10": [2.2, 5.5, 7.5], "rev-vdW-DF2": [5.8, 8.3, 9.8], "optB88-vdW": [3.5, 6.5, 8.4], "spread": [3.6, 2.8, 2.3]}}}, "notes_on_the_results": {"doubts": ["The bound precursor is partly or wholly an ion, with no bond to the face or the layer. Such ions repel, so this binding holds only for about one to a cell, and doesn't show that they would fill the sites. No hybrid checked that transfer of charge, which semilocal functionals tend to overstate."]}}, "SiO₂": "It wasn't calculated, since this layer isn't shown to stay at any of these temperatures, by any of the methods."}, "precursor_on_a_layer_with_one_molecule_missing": {"Mo(110)": {"cell": "1.54 nm², with 148 atoms in the slab and its layer, 2×2 k-points and a cutoff of 510 eV", "not_searched": ["No further reaction was searched, since in the learned potential the precursor reacts freely with the face itself."], "whole_molecule": {"shortest_distances_Å": {"its Cl to the face's Mo": 2.41, "its Mo to the face's Mo": 2.6}, "height_of_its_Mo_above_the_undisturbed_layer's_highest_heavy_atom_Å": -1.6, "bader_charge_of_the_bound_molecule_e": -1.86, "binding_energy_eV": {"r²SCAN+rVV10": -5.07, "rev-vdW-DF2": -4.49, "optB88-vdW": -4.46, "spread": "0.61 eV (12%)"}, "vibrations": "estimated", "desorption": {"log10_prefactor_per_second_at_400_C": 18.1, "log10_rate_constant_per_second": {"r²SCAN+rVV10": [-29.5, -18.9, -12.2], "rev-vdW-DF2": [-23.9, -14.5, -8.6], "optB88-vdW": [-23.6, -14.3, -8.4], "spread": [5.9, 4.6, 3.8]}}}, "fastest_reaction_by_r²SCAN+rVV10_at_400_C": {"equation": "MoCl₅ → MoCl₄* + Cl*, where the product has changes beyond this equation (1 more Cl parted from the Mo)", "doubts": ["Some of these results are doubtful; see the notes after them."], "sort": "scission of its Mo–Cl bond", "lengths_at_its_top_Å": {"Mo–Cl, parting": 3.05}, "reaction_energy_eV": {"r²SCAN+rVV10": -5.47, "rev-vdW-DF2": -4.9, "optB88-vdW": -4.83, "spread": "0.64 eV (12%)"}, "vibrations": "from the clean face and estimated", "log10_prefactor_per_second_at_400_C": 13.2, "notes_on_the_results": {"doubts": ["By r²SCAN+rVV10 at 400 °C its product mostly falls back, so its rate rests on the assumed further step, and would be higher if that is quicker, as when its parts move apart on the metal or one of them desorbs.", "Its saddle wasn't followed down to the reactants and the products.", "Other bonds changed too, or an inhibitor was pushed up, and the energies include that."]}}, "other_reactions": [{"equation": "MoCl₅ → its products* (Mo–Cl parted)", "doubts": ["Some of these results are doubtful; see the notes after them."], "r²SCAN+rVV10": {"reaction_energy_eV": -3.79}, "notes_on_the_results": {"doubts": ["No barrier was found.", "At 400 °C its product mostly falls back.", "That nothing hinders its way from the gas is the learned potential's finding alone."]}}]}, "SiO₂": "It wasn't calculated, since this layer isn't shown to stay at any of these temperatures, by any of the methods."}, "comparison": {"about": "These are calculated steps on ideal slabs, and no forecast of whether or where a film grows, even where the methods agree. A rule that we built on such steps called 22 of 50 published cases of selective deposition rightly (44%), where always saying “no selectivity” gets 25. What follows comes from the same states as the rates above. The precursor's uptake is how often an empty site gains it for at least a second. Where the bound molecule stays that long, every collision is assumed to count, less any that a calculated saddle before that state turns back. Otherwise it's the collisions times the chance of its likeliest reaction that leaves its central atom there. It has a range where a product can fall back or carry that atom off, or where the whole molecule, if it ignored its neighbours, would fill most sites but leaves within a second, as the further step that uses that state up takes a second or no time. Where r²SCAN+rVV10 has a by-product leave within that second, its calculated exit is the further step, and gives no range. By our own criterion the inhibitor stays where a lone molecule takes the layer's form within 100 s at 100 Pa, and then can't return to the gas within a second. A form that loses an H to a metal, or an acidic one to a bare metallic nitride's N or a metal's adsorbed O (whose hop to the metal is assumed), stays instead unless it's over 0.2 eV uphill in free energy, with that H adsorbed or gone as H₂ at 0.1 Pa, and always where we lack the H's energy. The layer is then taken to be complete, unless heat removes one of its molecules, or takes one over the top of a scission on a metal (other than a β hydrogen's), within a second, which may only thin it, and the precursor then has no rate. Nor has it where a form that wouldn't last crosses such a top, or loses one of two fragments other than H, sooner than it returns to the gas. Otherwise, where no form stays the surface is taken to be clean, though a few molecules may still break there, and where only another form does, whose layer wasn't calculated, the precursor has no rate. A layer is full by our own cut-off on what a further molecule gains, and a missing molecule's site is as it was before the inhibitor came. Further bonds, cross-links and reactions of a molecule's leftover ligands are left out, and only a few sorts of loss were searched. A form that has given off a by-product is assumed not to return, though on a hydroxylated oxide it might, by taking a neighbouring OH's proton.", "the_inhibitor's_fate": {"Mo(110)": {"note": "These leave out its decomposition, which has no calculated rate.", "r²SCAN+rVV10": ["stays unless it decomposes", "stays unless it decomposes", "stays unless it decomposes"], "rev-vdW-DF2": ["stays unless it decomposes", "stays unless it decomposes", "stays unless it decomposes"], "optB88-vdW": ["stays unless it decomposes", "stays unless it decomposes", "stays unless it decomposes"]}, "SiO₂": {"r²SCAN+rVV10": ["reacts too slowly to stay", "reacts too slowly to stay", "doesn't stay"], "rev-vdW-DF2": ["reacts too slowly to stay", "reacts too slowly to stay", "doesn't stay"], "optB88-vdW": ["reacts too slowly to stay", "reacts too slowly to stay", "doesn't stay"], "HSE06-D3(BJ)": ["reacts too slowly to stay", "reacts too slowly to stay", "reacts too slowly to stay"], "ωB97M-V": ["reacts too slowly to stay", "reacts too slowly to stay", "reacts too slowly to stay"]}}, "log10_of_the_precursor's_uptake_on_Mo(110)_over_that_on_SiO₂": {"without the inhibitor": {"r²SCAN+rVV10": [1.0, 1.8, 2.2], "rev-vdW-DF2": [2.0, 2.5, 2.8], "optB88-vdW": [0.0, 0.4, 1.0], "spread": [2.0, 2.1, 1.8]}}, "at_400_C": {"the inhibitor": "By r²SCAN+rVV10, on Mo(110) the inhibitor stays unless it decomposes, and on SiO₂ it reacts too slowly to stay. On Mo(110) one more molecule would still lower the free energy, by about 0.5 eV, so a real layer may be denser, and may block better. On Mo(110) no rate is given for the layer's loss by heat. On SiO₂ the inhibitor would react in about 10^4.9 s, so a longer dose or a slightly lower barrier would leave some of it. The film's own surface is like Mo(110), so in this model further doses of the inhibitor would fare on the film as they do there.", "without the inhibitor": "By r²SCAN+rVV10, on Mo(110) the precursor binds by 6.8 eV and stays, and is assumed to be taken up at every collision, which is an upper limit, as any barrier on its way in is left out. On SiO₂ the precursor is taken up by reacting (O–H* + MoCl₅ → O–MoCl₄* + HCl), at about 10^2 s⁻¹. On SiO₂ that reaction may have an easier way than the one that is given, so the rate may be too low. Its calculated uptake is at least tenfold faster on Mo(110) by r²SCAN+rVV10 and rev-vdW-DF2, but within tenfold on the two by optB88-vdW. It's over 1 s⁻¹ on both by all 3 methods."}}, "run_times": {"about": "Measured hours of all the calculations that this pair draws on, most of which other records share. A card is a GPU.", "programs": ["dft", "dft", "PET-MAD-S 1.6.0", "simple-dftd3 1.7"], "r²SCAN+rVV10": {"core_hours": 917.55, "card_hours": 0.27}, "rev-vdW-DF2": {"core_hours": 107.46}, "optB88-vdW": {"core_hours": 103.76}, "HSE06-D3(BJ)": {"core_hours": 1.56, "card_hours": 0.15}, "ωB97M-V": {"core_hours": 0.7, "card_hours": 0.16}, "searches, and other runs": {"core_hours": 291.78, "card_hours": 0.15}}}